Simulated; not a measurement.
{"formula": "Sc6Co5Ir", "space_group": "Cmmm", "property": "magnetic moments under pressure", "method": {"name": "r²SCAN, from cells of slightly less and more volume with the shape and atoms relaxed, at 0 K", "program": "dft", "known_error": "In our tests of r²SCAN on three strongly magnetic metals, the net moment's fall with pressure was within 12% of the measured one in two of them, but three times too small in YFe₂, and in 29 crystals whose d ln m/d ln V was 1 or more, another meta-GGA found no magnetic order in half, and typically differed by a factor of two in the rest."}, "notes": ["The values leave out spin–orbit coupling.", "The remaining notes are on the crystal's structure and ground state.", "r²SCAN puts the magnetic metals Cr, Fe and Co too low in energy beside many of their compounds, so one that has been made can seem unstable, most of all where that element is among its competing phases.", "r²SCAN can give a metal moments that are too large, or that the real one lacks, and can choose the wrong order."], "caution": "The crystal's structure or ground state is in some doubt; see the notes after the results.", "values": {"log_moment_slope_with_log_volume": 1.85, "hydrostatic_bulk_modulus_GPa": 110}, "structure": {"cell": {"a": 4.447, "b": 13.358, "c": 6.353}, "sites": [["Sc", "4k", 0, 0, 0.2478], ["Sc", "8n", 0, 0.3325, 0.2486], ["Co", "2b", 0.5, 0, 0], ["Co", "4i", 0, 0.1663, 0], ["Co", "4j", 0, 0.1668, 0.5], ["Ir", "2c", 0.5, 0, 0.5]], "relaxed_in": "r²SCAN", "starting_structure": "a calculated one from the Alexandria database"}, "ground_state": {"method": "r²SCAN", "program": "dft", "energy_above_hull_meV_per_atom": 4, "magnetic_order": "antiferromagnetic"}, "notes_on_the_results": {"notes": ["With 2% less and more volume (steps of 0.02 in ln V), and the shape and atoms relaxed, in the same magnetic order, the pressure changes by +2.30 and −2.11 GPa, which is a bulk modulus of 110 GPa. Each 1% of volume changes a by 0.33%, b by 0.34% and c by 0.33%.", "The integral of the spin density's size, which is 0.73 μB per atom, changes by −3.76% when squeezed and by +3.66% when stretched, so d ln m/d ln V is 1.85.", "The remaining notes are on the crystal's structure and ground state.", "In its magnetic order, a distortion strains the crystal by up to 1.0%, which is averaged out in the structure that is given."]}, "run_times": {"this_property": ["r²SCAN relaxation in a fixed cell, 7 runs (24 atoms, 252 k-points, spin-polarised): from 75 s to 3.8 min (both of those: 2 steps) on 16 vCPUs, summing to 15 min."]}}